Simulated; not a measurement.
{"formula": "Mg4PdPtSi2", "space_group": "P-6m2", "property": "optical response and colour of a metal", "method": {"name": "r²SCAN", "program": "dft", "known_error": "In our tests on 21 metals, its reflectance near 633 nm missed the measured one by 4 percentage points in the median, but by 19 to 28 in copper, TiN and AuAl₂, and in an earlier test by 38 in VN."}, "notes": ["The spectrum is that of independent particles, without local fields or spin–orbit coupling. The free electrons' damping isn't calculated, but taken as 0.1 eV. The transitions between bands are smeared by 0.1 eV, and their lifetimes, which would smooth peaks and dips, are left out.", "A reflectance is a flat surface's at normal incidence, and the colour is that of its mirror reflection in daylight. They and ε are means over polarisations. The film is free-standing and has that mean ε, and the sunlight is AM1.5G. The sphere is far smaller than the wavelength, and a value for a range is a mean over photon energy. The dip is the lowest clear local minimum from 390 to 750 nm, and its place is only rough.", "The lowest plasmon is taken as the first energy at which ε₁ rises through zero with an ε₂ under 2, or under 5 if that zero is sharp. The strongest peak of energy loss can lie far higher. Over 8 eV ε₁ often grazes zero, so the plasmon can be many eV wide, and another zero could have counted. Its energy hasn't been tested against measurement."], "values": {"unscreened_plasma_energy_of_free_electrons_eV": 4.75, "least_unscreened_plasma_energy_over_polarisations_eV": 2.32, "polarisation_of_plasmon_and_onset": "across c", "lowest_plasmon_eV": 15.31, "interband_onset_eV": null, "reflectance_percent": {"450 nm": 49, "550 nm": 50, "633 nm": 51, "650 nm": 51}, "permittivity_at_633_nm": {"ε1": 7.0, "ε2": 20}, "dip_in_reflectance": {"wavelength_nm": 390, "reflectance_percent": 45}, "interband_ε2": {"0.5 eV": 17, "0.75 eV": 11, "1 eV": 6.1, "1.25 eV": 6.4, "1.5 eV": 9.9, "2 eV": 20, "3 eV": 13, "5 eV": 7.3}, "colour_CIELAB": {"L*": 76, "a*": 1, "b*": 2, "C*": 2}, "sunlight_absorbed_by_an_opaque_piece_percent": 49, "daylight_through_a_10_nm_film_percent": 26, "width_of_hyperbolic_range_eV": 0.29, "absorption_of_a_small_sphere_in_water_um2_per_um3": {"400 to 700 nm": 14, "700 to 1350 nm": 6.0}, "mean_interband_ε2_from_800_to_2500_nm": 9.1}, "structure": {"cell": {"a": 4.279, "c": 8.559}, "sites": [["Mg", "2g", 0, 0, 0.3354], ["Mg", "2h", "1/3", "2/3", 0.1648], ["Pd", "1a", 0, 0, 0], ["Pt", "1d", "1/3", "2/3", 0.5], ["Si", "1e", "2/3", "1/3", 0], ["Si", "1f", "2/3", "1/3", 0.5]], "relaxed_in": "r²SCAN", "starting_structure": "a calculated one from the Open Quantum Materials Database"}, "ground_state": {"method": "r²SCAN", "program": "dft", "energy_above_hull_meV_per_atom": 21, "magnetic_order": "none"}, "notes_on_the_results": {"notes": ["The free electrons' plasma energy is 4.75 eV (5.6 across c and 2.3 along c). The plasmon is given for light polarised across c, where the crystal conducts best. That polarisation's ε₁ first rises through zero at 1.30 eV, but with an ε₂ of 11 that is too damped to count as a plasmon. The lowest zero that is sharp, or has little loss, is the plasmon at 15.31 eV.", "Up to 8 eV, the mean ε₂ of the transitions between bands has a local peak of 20 at 2.0 eV. For light polarised across c, the ε₂ of the transitions between bands is already over 1 at 0.3 eV, the lowest energy that is looked at, so no onset is given. A clear window, in which it stays under 1 just above the plasmon, is looked for only where the plasmon lies under 5 eV.", "At 633 nm, depending on the polarisation, it reflects 54% across c and 46% along c, a contrast of 8 points.", "Between 0.5 and 5 eV, a small sphere of it in water absorbs with its most prominent peak at 1.22 eV, where its cross-section for each volume is 8.9 μm² per μm³ and ε is −3.6 + 10i for the polarisation that absorbs most. By 5 eV that cross-section has risen further, to 70. The sphere's plasmon needs ε₁ near −3.5 and a small ε₂.", "From 0.82 eV to 1.11 eV the crystal is hyperbolic: ε₁ is negative for one polarisation and positive for another, and in both larger in size than ε₂. The loss matters least at 0.89 eV, where ε is −28 + 15i across c and 5.3 + 2.8i along c. Its lower end is set by the positive ε₁, and just beyond it ε is 3.1 + 3.2i along c. Its upper end is set by the negative ε₁, and just beyond it ε is −9.3 + 9.9i across c."]}, "run_times": {"this_property": ["r²SCAN single point with independent-particle optics (8 atoms, 500 k-points, 95 bands, k·p interpolation between the k-points): 53 s on 4 vCPUs (AMD EPYC)."]}}